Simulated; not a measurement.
{"formula": "V2CrRu", "space_group": "Fm-3m", "property": "optical response and colour of a metal", "method": {"name": "r²SCAN", "program": "dft", "known_error": "In our tests on 21 metals, its reflectance near 633 nm missed the measured one by 4 percentage points in the median, but by 19 to 28 in copper, TiN and AuAl₂, and in an earlier test by 38 in VN."}, "notes": ["The spectrum is that of independent particles, without local fields or spin–orbit coupling. The free electrons' damping isn't calculated, but taken as 0.1 eV. The transitions between bands are smeared by 0.1 eV, and their lifetimes, which would smooth peaks and dips, are left out.", "A reflectance is a flat surface's at normal incidence, and the colour is that of its mirror reflection in daylight. They and ε are means over polarisations. The film is free-standing and has that mean ε, and the sunlight is AM1.5G. The sphere is far smaller than the wavelength, and a value for a range is a mean over photon energy.", "These are the figures of the magnetic order that is given, and can change much with that order. The plasma energy and colour can be far off if the moments are false.", "The lowest plasmon is taken as the first energy at which ε₁ rises through zero with an ε₂ under 2, or under 5 if that zero is sharp. The strongest peak of energy loss can lie far higher. Over 8 eV ε₁ often grazes zero, so the plasmon can be many eV wide, and another zero could have counted. Its energy hasn't been tested against measurement.", "The remaining notes are on the crystal's structure and ground state.", "r²SCAN puts the magnetic metals Cr, Fe and Co too low in energy beside many of their compounds, so one that has been made can seem unstable, most of all where that element is among its competing phases.", "r²SCAN can give a metal moments that are too large, or that the real one lacks, and can choose the wrong order."], "values": {"unscreened_plasma_energy_of_free_electrons_eV": 4.34, "lowest_plasmon_eV": 10.55, "interband_onset_eV": null, "reflectance_percent": {"450 nm": 64, "550 nm": 62, "633 nm": 60, "650 nm": 60}, "permittivity_at_633_nm": {"ε1": 14, "ε2": 39}, "interband_ε2": {"0.5 eV": 70, "0.75 eV": 52, "1 eV": 40, "1.25 eV": 36, "1.5 eV": 33, "2 eV": 40, "3 eV": 27, "5 eV": 11}, "colour_CIELAB": {"L*": 83, "a*": 0, "b*": -1, "C*": 1}, "sunlight_absorbed_by_an_opaque_piece_percent": 38, "daylight_through_a_10_nm_film_percent": 10, "absorption_of_a_small_sphere_in_water_um2_per_um3": {"400 to 700 nm": 7.3, "700 to 1350 nm": 3.4}, "mean_interband_ε2_from_800_to_2500_nm": 45}, "structure": {"cell": {"a": 5.941}, "sites": [["V", "8c", 0.25, 0.25, 0.25], ["Cr", "4a", 0, 0, 0], ["Ru", "4b", 0.5, 0.5, 0.5]], "relaxed_in": "r²SCAN", "starting_structure": "a calculated one from the Open Quantum Materials Database"}, "ground_state": {"method": "r²SCAN", "program": "dft", "energy_above_hull_meV_per_atom": 26, "magnetic_order": "ferrimagnetic"}, "notes_on_the_results": {"notes": ["The mean ε₁ first rises through zero at 0.88 eV, but with an ε₂ of 48 that is too damped to count as a plasmon. The lowest zero that is sharp, or has little loss, is the plasmon at 10.55 eV.", "Up to 8 eV, the mean ε₂ of the transitions between bands has a local peak of 42 at 2.1 eV. It is already over 1 at 0.3 eV, the lowest energy that is looked at, so no onset is given. A clear window, in which it stays under 1 just above the plasmon, is looked for only where the plasmon lies under 5 eV.", "The absorption of a small sphere of it in water has no strong, clear peak between 0.5 and 5 eV, but rises to 31 μm² per μm³ by 5 eV. The sphere's plasmon needs ε₁ near −3.5 and a small ε₂.", "The remaining notes are on the crystal's structure and ground state.", "Another structure of this formula, one from OQMD in space group P4/mmm, lies 7 meV per atom below the crystal."]}, "run_times": {"this_property": ["r²SCAN single point with independent-particle optics (4 atoms, 16×16×16 k-mesh, 67 bands, k·p interpolation between the k-points, spin-polarised): 59 s on 4 vCPUs (AMD EPYC)."]}}